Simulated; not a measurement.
{"formula": "C16H14O6Zn", "space_group": "P2_1", "property": "refractive index and optical absorption", "method": {"name": "r²SCAN+rVV10 by independent particles, moved to HSE06's gap, without excitons, local fields, phonons or spin–orbit coupling", "program": "dft", "known_error": "In our tests on 54 crystals with direct gaps over 1.2 eV, it missed the refractive index measured below the gap by 3% on average, while Abbe numbers were about a quarter too high, and absorption near the edge was often only half the measured."}, "notes": ["Local fields would lower the index and the absorption most for light polarised perpendicular to its layers. In our tests on four layered semiconductors, that index less the one within the layers was 0.2 to 0.6 too high, so a large birefringence may be half the real one, and a small one many times too small or of the wrong sign.", "The onsets share the error of HSE06's gap. In our tests on 150 semiconductors to which it gave 1 to 4 eV, HSE06 missed the measured gap by 0.3 eV on average, and was up to about 1 eV too narrow in ionic ones.", "Coordinates of k are in the reciprocal axes of the conventional cell.", "The remaining notes are on the crystal's structure and ground state.", "The gap in r²SCAN+rVV10 is typically 20 to 30% too narrow, by our tests."], "structure": {"cell": {"a": 5.438, "b": 7.785, "c": 15.788, "beta": 97.69}, "sites": [["Zn", "2a", 0.0051, -0.007, 0.074], ["H", "2a", 0.0303, 0.3519, 0.5915], ["H", "2a", 0.1311, 0.8387, 0.5276], ["H", "2a", 0.2198, 0.6695, 0.2507], ["H", "2a", 0.2183, 0.1991, 0.9318], ["H", "2a", 0.1666, 0.1518, 0.3469], ["H", "2a", 0.2413, 0.7537, 0.8087], ["H", "2a", 0.2547, 0.3473, 0.7356], ["H", "2a", 0.3407, 0.8379, 0.6731], ["H", "2a", 0.3898, 0.3412, 0.8936], ["H", "2a", 0.3394, 0.2888, 0.0978], ["H", "2a", 0.4323, 0.6727, 0.3969], ["H", "2a", 0.3468, 0.3835, 0.2003], ["H", "2a", 0.3846, 0.1558, 0.492], ["H", "2a", 0.373, 0.514, 0.1094], ["C", "2a", 0.0497, 0.9126, 0.5749], ["C", "2a", 0.0727, 0.0044, 0.7211], ["C", "2a", 0.1706, 0.9108, 0.6581], ["C", "2a", 0.1446, 0.5988, 0.3005], ["C", "2a", 0.1708, 0.5048, 0.4484], ["C", "2a", 0.2014, 0.8557, 0.9318], ["C", "2a", 0.2063, 0.4182, 0.6032], ["C", "2a", 0.2635, 0.5984, 0.3835], ["C", "2a", 0.2978, 0.8688, 0.8457], ["C", "2a", 0.3027, 0.5036, 0.5364], ["C", "2a", 0.2934, 0.9892, 0.2105], ["C", "2a", 0.3324, 0.4153, 0.6855], ["C", "2a", 0.3429, 0.0865, 0.3612], ["C", "2a", 0.4395, 0.9986, 0.2959], ["C", "2a", 0.4223, 0.3904, 0.1399], ["C", "2a", 0.4685, 0.0881, 0.4433], ["O", "2a", 0.0871, 0.0683, 0.197], ["O", "2a", 0.1596, 0.9965, 0.9679], ["O", "2a", 0.1749, 0.7126, 0.9654], ["O", "2a", 0.1803, 0.0172, 0.8036], ["O", "2a", 0.2584, 0.3222, 0.9302], ["O", "2a", 0.3641, 0.9013, 0.1506]], "relaxed_in": "r²SCAN+rVV10", "starting_structure": "a measured one from the Crystallography Open Database"}, "values": {"refractive_index_at_long_wavelengths": 1.85, "electronic_permittivity": 3.43, "refractive_index_at_589_nm": 1.94, "refractive_index_at_589_nm_by_polarisation": {"along b": 1.72, "at 21° from a": 1.79, "at 28° from c": 2.27}, "birefringence_at_long_wavelengths": 0.402, "birefringence_at_589_nm": 0.551, "abbe_number": 11, "onset_of_direct_absorption_at_1_per_μm_eV": 3.51, "onset_above_band_gap_eV": 0.02, "onset_of_direct_absorption_at_10_per_μm_eV": 3.51, "direct_absorption_at_589_nm_per_μm": 0, "efficiency_of_an_ideal_solar_cell_0.5_μm_thick_by_direct_absorption_percent": 1.2}, "ground_state": {"method": "r²SCAN+rVV10", "program": "dft", "energy_above_hull_meV_per_atom": 160, "magnetic_order": "none"}, "notes_on_the_results": {"notes": ["Every transition is moved up by 0.69 eV, which makes the least direct gap 3.51 eV, as in HSE06. That is also its band gap, to within 0.02 eV.", "The transition across r²SCAN+rVV10's least direct gap, at a point near k = (0.38, 0, −0.29), is allowed: its Kane energy 2|p|²/m is 1.42 eV, as a mean over polarisations.", "Some polarisation reaches 1 per μm at 3.51 eV, and at 3.62 eV all of them do, a spread of 0.10 eV. The first polarisation lies at 30° from c and the last at 23° from a, 89° apart.", "Up to 11 eV, the mean ε₂, smoothed by 0.1 eV, has 5 peaks, of which the lowest in energy and the most prominent are 6.1 at 3.7 eV, 1.8 at 5.1 eV, 3.3 at 5.6 eV and 1.4 at 8.2 eV.", "The remaining notes are on the crystal's structure and ground state.", "Its volume ends 6% smaller than in the measured structure from which it began. The calculation leaves out thermal and zero-point expansion."]}, "run_times": {"this_property": ["HSE06 single point with band energies (74 atoms, 20 k-points, bands at 8 k-points): 53 s on 32 vCPUs (AMD EPYC).", "r²SCAN+rVV10 single point with independent-particle optics (74 atoms, 30 k-points, 294 bands, k·p interpolation between the k-points): 75 s on 16 vCPUs (AMD EPYC).", "r²SCAN+rVV10 single point with independent-particle optics (74 atoms, 30 k-points, 1 k-point for the optics, 101 empty bands): 48 s on 16 vCPUs (AMD EPYC).", "Together these used 61 vCPU-minutes."]}}